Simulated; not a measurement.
{"formula": "MgCd4O5", "space_group": "I4/m", "property": "Bader charges", "method": {"name": "r²SCAN, with Bader's analysis of the density", "program": "our DFT code", "known_error": "In our tests on over 100 crystals, our DFT code's and VASP's mean charges of an element differed by 0.01 e in the median, and by about 0.3 e at most, in perchlorates, where our DFT code's match a calculation with all the electrons."}, "notes": ["A Bader charge is not an oxidation state: in a salt it's usually smaller, and in an alloy it also counts how the atoms share the space.", "Our own script averages the atoms' charges, and gives any maximum of the density on a bond between two like atoms of a non-metal or metalloid to those atoms.", "The remaining notes are on the crystal's structure and ground state.", "The gap of an oxide of Zn, Cd, In or tetravalent Sn in r²SCAN is often half the real one."], "structure": {"cell": {"a": 7.316, "c": 4.623}, "sites": [["Mg", "2a", 0, 0, 0], ["Cd", "8h", 0.2016, 0.4023, 0], ["O", "2b", 0, 0, 0.5], ["O", "8h", 0.0878, 0.7193, 0]], "relaxed_in": "r²SCAN", "starting_structure": "a calculated one from the Alexandria database"}, "values": {"mean_charges_e": {"Mg": 1.75, "Cd": 1.24, "O": -1.34}, "mean_basin_volumes_Å3": {"Mg": 5.0, "Cd": 13.7, "O": 12.8}}, "ground_state": {"method": "r²SCAN", "program": "our DFT code", "energy_above_hull_meV_per_atom": 45, "magnetic_order": "none"}, "run_times": {"this_property": ["Our DFT code, r²SCAN single point with Bader charges (10 atoms, 320 k-points): 12 s on 4 vCPUs (Intel Xeon)."]}}